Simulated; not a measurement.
{"formula": "Cu2CoO4", "space_group": "Fd-3m", "property": "magnetic moments under pressure", "method": {"name": "r²SCAN+U (U = 2.3 eV on Co), from cells of slightly less and more volume with the shape and atoms relaxed, at 0 K", "program": "dft", "known_error": "In our tests of r²SCAN on three strongly magnetic metals, the net moment's fall with pressure was within 12% of the measured one in two of them, but three times too small in YFe₂, and in 29 crystals whose d ln m/d ln V was 1 or more, another meta-GGA found no magnetic order in half, and typically differed by a factor of two in the rest."}, "notes": ["The remaining notes are on the crystal's structure and ground state.", "r²SCAN binds monovalent Cu in oxides too weakly against divalent Cu and the metal, by about 0.1 eV for each Cu atom in our test against measurement. So it makes Cu₂O unstable against CuO and Cu, though the real one is stable.", "r²SCAN+U can choose the wrong magnetic order, or give one to a crystal that really has none."], "caution": "The crystal's structure or ground state is in some doubt; see the notes after the results.", "structure": {"origin_choice": 2, "cell": {"a": 8.254}, "sites": [["Cu", "16c", 0, 0, 0], ["Co", "8b", 0.375, 0.375, 0.375], ["O", "32e", 0.24, 0.24, 0.24]], "relaxed_in": "r²SCAN+U (U = 2.3 eV on Co)", "starting_structure": "a calculated one from the Open Quantum Materials Database"}, "values": {"log_moment_slope_with_log_volume": 0.39, "hydrostatic_bulk_modulus_GPa": 186}, "ground_state": {"method": "r²SCAN+U", "program": "dft", "energy_above_hull_meV_per_atom": 19, "magnetic_order": "ferrimagnetic"}, "notes_on_the_results": {"notes": ["With 2% less and more volume (steps of 0.02 in ln V), and the shape and atoms relaxed, in the same magnetic order, the pressure changes by +3.89 and −3.54 GPa, which is a bulk modulus of 186 GPa.", "The integral of the spin density's size, which is 0.91 μB per atom, changes by −0.80% when squeezed and by +0.77% when stretched, so d ln m/d ln V is 0.39. The net moment changes by −0.004 and +0.003 μB per formula unit.", "The remaining notes are on the crystal's structure and ground state.", "One compound that might be among its lowest competing phases, Cu₅Co₁₉O₃₂ (structure by analogy, space group R3m, with 56 atoms in its primitive cell), went uncalculated, so the energy above the hull may be too low.", "The Co ions lie on a symmetry axis and, by a rough count from the net moment, may have their d level partly filled, and no run started from a Jahn–Teller distortion that alternates from ion to ion. So r²SCAN+U could have missed a gap that needs such a distortion, or an order of the orbitals or charges.", "The crystal comes out as a metal with its U, which suits insulators: a U favours moments, and an order of charges or orbitals that would open a gap can be missed."]}, "run_times": {"this_property": ["r²SCAN+U relaxation in a fixed cell, 3 runs (14 atoms, 9×9×9 k-mesh, spin-polarised): from 11 s (1 step) to 18 s (3 steps) on 16 vCPUs (AMD EPYC), summing to 46 s."]}}